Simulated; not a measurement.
{"formula": "ScNbRu2", "space_group": "P4/mmm", "property": "relaxed structure and formation energy", "method": {"name": "r²SCAN", "program": "dft", "known_error": "On alloys and other crystals with few anions or none in our tests, it missed measured formation enthalpies by 0.05 eV per atom and volumes by 1.5% on average. Its competing phases and elements may have used any of our builds. Put on one zero, their energies agreed within 0.13 meV per atom in nine of ten, but about one magnetic run in fifty ended in another state."}, "notes": ["A learned potential took the relaxation's first steps, and DFT finished it. No distortion of lower symmetry was looked for, except any that an order of spins or orbitals brings, so the crystal may be unstable against one.", "The hull is built from a list of measured and predicted phases of these elements, in the same method. Most of those were relaxed by a learned potential and then loosely by DFT, which in a few left the potential's cell as it was.", "In our tests the cohesive energies of 22 transition metals missed by 0.4 eV per atom on average, and a compound carries its elements' errors in proportion.", "The states at the Fermi level are averaged over about 0.1 eV.", "The formation energy is relative to hcp Sc (ferromagnetic in r²SCAN, unlike the real metal; the moments lower that metal by about 40 meV per Sc atom), bcc Nb and hcp Ru."], "structure": {"cell": {"a": 3.169, "c": 6.392}, "sites": [["Sc", "1a", 0, 0, 0], ["Nb", "1b", 0, 0, 0.5], ["Ru", "2h", 0.5, 0.5, 0.2612]], "relaxed_in": "r²SCAN", "before_relaxation": {"source": "a calculated one from the Open Quantum Materials Database", "space_group": "P4/mmm", "cell": {"a": 3.181, "c": 6.408}, "sites": [["Sc", "1a", 0, 0, 0], ["Nb", "1b", 0, 0, 0.5], ["Ru", "2h", 0.5, 0.5, 0.2596]]}}, "values": {"formation_energy_eV_per_atom": -0.587, "energy_above_hull_meV_per_atom": 9, "cohesive_energy_eV_per_atom": 6.35, "band_gap_eV": 0.0, "states_at_fermi_level_per_eV_per_atom": 0.24, "unenhanced_sommerfeld_coefficient_mJ_per_K2_per_mol_of_atoms": 0.58, "density_g_per_cm3": 8.8, "volume_Å3_per_atom": 16.05, "magnetic_order": "none", "dimensions_of_bonding": 3, "is_polar": false, "nearest_neighbours_Å": {"Nb–Ru": 2.71, "Sc–Ru": 2.79}, "neighbours": {"Sc": "8 Ru at 2.79 Å, 4 Sc at 3.17 Å and 2 Nb at 3.20 Å", "Nb": "8 Ru at 2.71 Å, 4 Nb at 3.17 Å and 2 Sc at 3.20 Å", "Ru": "4 Nb at 2.71 Å, 4 Sc at 2.79 Å and 5 Ru (1 at 3.05 and 4 at 3.17 Å)"}, "lowest_mixture_of_other_formulas": [{"formula": "Sc2NbRu3", "space_group": "Cmmm", "share_of_atoms": 0.75, "formation_energy_eV_per_atom": -0.63, "structure_is_by_analogy": true}, {"formula": "NbRu", "space_group": "Immm", "share_of_atoms": 0.25, "formation_energy_eV_per_atom": -0.309, "structure_is_by_analogy": true}], "energy_above_that_mixture_meV_per_atom": -37}, "notes_on_the_results": {"notes": ["The crystal lies 9 meV per atom above another structure of this formula, one from the Materials Project in space group Fm-3m. That structure has a formation energy of −0.595 eV per atom and 15.9 Å³ per atom, and is listed with 4 atoms in its primitive cell. On its own mesh of k-points, that structure's gap is zero in r²SCAN.", "No lower state came from starting with parallel spins.", "Its electrons could fill whole bands, but these overlap the next by at least 1.23 eV."]}, "run_times": {"relaxation_and_ground_state": ["The learned potential PET-MAD, first guess at the structure, which DFT may not use (4 atoms): 10 s on 4 vCPUs (AMD EPYC).", "r²SCAN single point, 4 runs (4 atoms): from 6 s (128 k-points, spin-polarised) to 8 s (486 k-points, spin-polarised, light settings) on 4 vCPUs (AMD EPYC), summing to 27 s.", "r²SCAN relaxation (4 atoms, 512 k-points, 5 steps): 12 s on 4 vCPUs (AMD EPYC).", "r²SCAN relaxation (4 atoms, 3,150 k-points, 5 steps): 13 s on 16 vCPUs (AMD EPYC).", "r²SCAN single point with band energies (4 atoms, 648 k-points, bands at 306 k-points): 12 s on 4 vCPUs (AMD EPYC).", "Together these used 7.5 vCPU-minutes."]}}